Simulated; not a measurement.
{"step": "CH2NH2* → CH2NH* + H*", "face": "C54-TiSi₂(111)", "about": "Part of a network of reactions for the thermal atomic layer deposition of TiSi2 on itself. The slab was cut from the crystal at rev-vdW-DF2's lattice (a = 4.805, b = 8.267, c = 8.541 Å), and is 6.9 Å thick, with its lowest 42% of atoms held and Si outermost. In rev-vdW-DF2 it had the lowest surface energy of 26 endings of 9 low-index faces that aren't polar, each in its smallest cell, at chemical potentials midway between those of the film's equilibria with its two neighbouring solids. In rev-vdW-DF2's tests of this slab with Cl, CO and an adatom, a finer k-mesh than the energies' moved an energy of adsorption by up to 0.01 eV (1.1%), a wider cell (where the site was the same) by 0.006 eV (0.5%), and more held layers by 0.04 eV (3.5%), where the percentages are of those energies' mean size. The film is taken to be this form of the crystal, though it may grow in another, or be amorphous.", "method": "Plane-wave PAW DFT in our DFT code. rev-vdW-DF2 made the structures and vibrations, from starts that learned potentials proposed, and r²SCAN+rVV10, optB88-vdW and RPBE are single points on those structures. optB88-vdW is close kin to rev-vdW-DF2, so their agreement shows little, and RPBE has no dispersion, so it binds large fragments too weakly. A star marks what is adsorbed. Each fragment is alone in its cell on a clean face, where a film that grows is crowded and rough. Energies are electronic, with no zero-point energy unless they say so. The slab is Ti24Si48, with its lowest 30 atoms held, in a cell of 1.36 nm² by 22.5 Å, with a dipole correction. Its k-mesh is 2×2 shifted for structures and 3×3 for energies, which are extrapolated from a Gaussian smearing of 0.2 eV. Each energy had a search for lower electronic states. rev-vdW-DF2's also tested for a magnet, and the other methods have spin only where it found one. Wavenumbers are with the slab held still, so by the reduced mass the stretch of a bond to one of its atoms is too low, by up to about half where that atom is much the lighter. Reactants and products are each at their lowest found, and apart, from runs that aren't among those timed here. Atoms count as bonded within 1.22 times the sum of their covalent radii plus 0.1 Å, and hollows of different stacking aren't told apart.", "search": "The learned potential PET-MAD began 18 scans and 40 guesses with the bonds half made, and refined the lowest, which it also tried at 24 other places. Another learned potential climbed from 32 copies of the lowest tops. DFT tried 4 of the lowest paths, and a lower one may exist. Moves between sites and conformers are taken to be faster than the step. One calculator jumped between all these structures, which is the likely cause of any warning on its trajectory's energy.", "known_errors": ["Against 15 barriers of small molecules on Ru, Rh, Ir and NiAl, derived from measurements (three are those of functionals that match molecular beams, one of them RPBE), the mean absolute error was 0.41 eV (46% of the mean size) in rev-vdW-DF2, 0.50 (55%) in r²SCAN+rVV10, 0.35 (39%) in optB88-vdW and 0.16 (18%) in RPBE. On average rev-vdW-DF2 put the 7 from the gas 0.56 eV (77%) too low, the 5 splittings on the surface 0.29 eV (31%) too low and the 3 recombinations 0.28 eV (22%) too high. In rev-vdW-DF2, 29 differences between them of over 0.2 eV (0.87 on average) were 58% off, and 86% had the right sign. So rev-vdW-DF2 missed our pass mark (0.2 eV and 25%, with differences under 50% off and 85% right in sign). RPBE met it. Trends between faces are barely tested. No measured case had a halogen, a precursor or a large ligand, or was on Mo or a silicide.", "A random 162 steps were searched again on PET-MAD alone, about three times as hard and from another seed. In rev-vdW-DF2 its top was over 0.1 eV lower (about 14% of a typical barrier) in 24, and that much higher in 11. Only 10 of the lower ones were converged saddles that lead to the products, and those were at most 0.5 eV lower.", "As a test of the program alone, VASP made r²SCAN+rVV10 single points on the same structures for 1099 steps of smaller fragments without spin. Its barriers differed from our DFT code's by a mean 0.004 eV (0.6% of their mean size), and by at most 0.03."], "outcome": "The top is a saddle that was converged on DFT's forces, with a negative curvature along its mode. DFT relaxations from its two sides gave the structures before and after it. Those could stop at 0.05 eV/Å, so either may be a shelf and no true minimum.", "top_above_the_reactants_eV": {"rev-vdW-DF2": 0.96, "r²SCAN+rVV10": 1.03, "optB88-vdW": 0.97, "RPBE": 1.09, "range": "0.13 eV, 13% of their mean size (0.07 eV without RPBE)"}, "reaction_energy_eV": {"rev-vdW-DF2": -0.29, "r²SCAN+rVV10": -0.32, "optB88-vdW": -0.28, "RPBE": -0.04, "range": "0.28 eV, 120% of their mean size (0.04 eV without RPBE)", "signs": "agree"}, "rates": {"about": "By transition-state theory, at kT/h over the highest in free energy of the top and the two sides, with no tunnelling, diffusion or count of equivalent paths. Where two fragments meet, a constant is per site, and is to be multiplied by both coverages. The adsorbate's atoms vibrate harmonically on a rigid slab, with imaginary modes and those under 50 cm⁻¹ raised to that, which understates the entropy of what is loosely bound.", "°C": [200, 300, 400], "forward": {"rev-vdW-DF2_zero_point_change_to_the_top_eV": -0.18, "rev-vdW-DF2_prefactor_over_the_top_at_300_°C_per_s": "2.1e+12", "log10_rate_constant_per_s": {"rev-vdW-DF2": [4.1, 5.5, 6.6], "r²SCAN+rVV10": [3.3, 4.9, 6.0], "optB88-vdW": [3.9, 5.4, 6.4], "RPBE": [2.6, 4.3, 5.5], "range": [1.5, 1.2, 1.1], "range_without_RPBE": [0.8, 0.6, 0.6]}}, "backward": {"rev-vdW-DF2_zero_point_change_to_the_top_eV": -0.03, "rev-vdW-DF2_prefactor_over_the_top_at_300_°C_per_s": "6.9e+12", "log10_rate_constant_per_s": {"rev-vdW-DF2": [-0.2, 2.1, 3.7], "r²SCAN+rVV10": [-1.3, 1.2, 2.9], "optB88-vdW": [-0.2, 2.1, 3.7], "RPBE": [1.1, 3.1, 4.6], "range": [2.4, 1.9, 1.7], "range_without_RPBE": [1.1, 0.9, 0.8]}}}, "in_rev-vdW-DF2": {"apart": {"CH2NH2*": "C to 1 Si; N to 1 Ti", "CH2NH*": "C to 1 Si and 1 Ti; N to 1 Si and 1 Ti", "H*": "H to 1 Si and 1 Ti"}, "along_the_path": {"before": {"eV_against_the_top_on_the_structures_mesh": -0.65, "parting_N4–H6_Å": 1.03, "bonded": "C to 1 Si; N to 1 Si"}, "top": {"eV_against_the_top_on_the_structures_mesh": 0.0, "parting_N4–H6_Å": 1.4, "bonded": "C to 1 Si; N to 1 Si and 1 Ti; H to 1 Si and 1 Ti"}, "after": {"eV_against_the_top_on_the_structures_mesh": -0.82, "parting_N4–H6_Å": 2.6, "bonded": "C to 1 Si; N to 1 Si and 1 Ti; H to 1 Si and 1 Ti"}}, "at_the_top": {"bonds_to_the_slab_Å": {"C1–Si(s)": [1.96], "N4–Si(s)": [1.92], "N4–Ti(s)": [2.47], "H6–Si(s)": [1.88], "H6–Ti(s)": [1.97]}, "own_bonds_Å": {"C1–H2": 1.1, "C1–H3": 1.1, "C1–N4": 1.49, "N4–H5": 1.03}, "bader_charge_e": -1.15, "bader_charges_e": {"C1": -0.3, "H2": 0.02, "H3": 0.03, "N4": -1.27, "H5": 0.37, "H6": 0.01}, "work_function_eV": {"clean": 4.68, "with_it": 4.23}, "d_band_centre_of_the_bonded_atoms_when_clean_eV": 1.13, "largest_move_of_a_slab_atom_Å": 0.42, "wavenumbers_cm-1": "1202i 175 294 308 443 521 667 794 921 971 1088 1159 1242 1392 1431 2916 2969 3269", "structure_Å": "C1 0.00 0.00 1.63; H2 -0.65 0.27 2.48; H3 1.04 -0.10 1.99; N4 -0.46 -1.29 1.04; H5 -0.57 -2.03 1.75; H6 -1.83 -1.33 0.79; Si(s) -0.14 1.36 0.23; Ti(s) -1.62 -0.56 -1.01; Si(s) 0.38 -2.01 -0.52; Si(s) -3.27 -2.26 0.00"}}, "run_times": ["a search for a fragment's poses with the learned potential PET-MAD (78 atoms): 188 s on 16 vCPUs (AMD EPYC).", "a search for a step's saddles with the learned potential PET-MAD (78 atoms): 980 s on 16 vCPUs (AMD EPYC).", "rev-vdW-DF2 search for a saddle and its ends in our DFT code, with the learned potential PET-MAD choosing the steps, 2 runs (78 atoms): 348 to 825 s each on 16 vCPUs (AMD EPYC).", "rev-vdW-DF2 relaxation of a slab in our DFT code (72 atoms): 25 s on 16 vCPUs (AMD EPYC).", "rev-vdW-DF2 single point on a slab in our DFT code, with a search for lower electronic states, 3 runs (72 to 78 atoms): 15 to 224 s each on 16 vCPUs (AMD EPYC).", "r²SCAN+rVV10 single point on a slab in our DFT code, with a search for lower electronic states, 2 runs (72 to 78 atoms): 68 to 145 s each on 16 vCPUs (AMD EPYC).", "optB88-vdW single point on a slab in our DFT code, with a search for lower electronic states, 2 runs (72 to 78 atoms): 23 to 41 s each on 16 vCPUs (AMD EPYC).", "RPBE single point on a slab in our DFT code, with a search for lower electronic states, 2 runs (72 to 78 atoms): 31 to 40 s each on 16 vCPUs (AMD EPYC).", "searches for saddles and their ends with a learned potential, and not DFT (78 atoms): 6 s on one shared H100.", "rev-vdW-DF2 force constants of an adsorbate by finite differences in our DFT code (78 atoms): 494 s on 16 vCPUs (AMD EPYC)."]}